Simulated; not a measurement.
{"formula": "TbHg", "space_group": "Pm-3m", "property": "electron–phonon coupling and superconductivity", "method": {"name": "Harmonic phonons and their coupling to the electrons by linear response in r²SCAN, without spin–orbit coupling, and then the isotropic Eliashberg equations, with an assumed μ* of 0.13, the conventional value (arXiv:cond-mat/9604124), which we take at the phonons' root mean square energy", "program": "our DFT code", "known_error": "In our tests on 39 superconductors it gave 0.3 to 5.5 times the measured transition temperature, and typically 1.3 times, on 20 its λ was typically 1.5 times the value inferred from experiment, and a few metals that hardly superconduct, or don't, got transitions of up to 12 K, but no crystal in those tests has 4f moments."}, "notes": ["The mesh of phonons stands for a supercell 16 Å wide. The electrons' smearing of 0.4 eV, with which the phonons were calculated, can hide a weak charge-density wave. For the sums over the Fermi surface, the phonons and their coupling were interpolated onto a much denser mesh.", "The 4f moments of Tb, which would break the pairs and could remove any transition, are left out. Spin–orbit coupling is left out, which may matter with Hg.", "Our own script gets the gap at 0 K, which is Δ and not 2Δ, from the isotropic transition by Mitrović's fit, the coherence length from that gap, and the penetration depth from λ and the plasma energy, as means over directions for a crystal without defects.", "The remaining notes are on the crystal's structure and ground state.", "Tb is calculated as trivalent, with its 4f electrons held in the core, so their moment and levels are left out. Its PAW file is pslibrary's, regenerated with an added f projector that was set by agreement with VASP.", "The ground state's values with spin–orbit coupling are our DFT code's without it, plus the changes that VASP finds in r²SCAN, since our DFT code can't add it with our PAW files that hold 4f electrons in the core."], "caution": "Some of these results are doubtful; see the notes after them.", "values": {"electron_phonon_coupling_lambda": 0.67, "lambda_by_the_element_that_moves": {"Tb": 0.27, "Hg": 0.4}, "three_lowest_branches_share_of_lambda_percent": 68, "most_strongly_coupled_share_of_the_zone_that_gives_half_of_lambda_percent": 32, "superconducting_temperature_without_4f_moments_K": 1.5, "superconducting_temperature_at_other_mu_star_without_4f_moments_K": {"0.10": 2.1, "0.16": 1.0}, "superconducting_temperature_anisotropic_without_4f_moments_K": 1.5, "superconducting_temperature_by_mcmillans_formula_without_4f_moments_K": 1.7, "superconducting_temperature_by_allen_and_dynes_formula_without_4f_moments_K": 1.7, "superconducting_gap_without_4f_moments_meV": 0.23, "gap_spread_without_4f_moments_percent": 21, "london_penetration_depth_without_4f_moments_nm": 55, "coherence_length_without_4f_moments_nm": 290, "sommerfeld_coefficient_with_phonon_enhancement_mJ_per_K2_per_mol_of_formula_units": 5.9, "states_of_both_spins_at_fermi_level_per_eV_per_atom": 0.75, "plasma_energy_eV": 4.6, "root_mean_square_fermi_speed_1e6_m_per_s": 0.53, "coupling_weighted_logarithmic_mean_phonon_energy_meV": 6.2, "coupling_weighted_root_mean_square_phonon_energy_meV": 7.9, "lambda_times_mean_square_phonon_energy_meV2": 41, "phonon_energy_below_which_half_of_lambda_lies_meV": 5.7, "highest_phonon_energy_meV": 14}, "structure": {"cell": {"a": 3.707}, "sites": [["Tb", "1a", 0, 0, 0], ["Hg", "1b", 0.5, 0.5, 0.5]], "relaxed_in": "r²SCAN", "starting_structure": "a measured one from the Crystallography Open Database"}, "ground_state": {"method": "r²SCAN", "program": "our DFT code", "energy_above_hull_meV_per_atom": 0, "magnetic_order_without_4f_moments": "none"}, "notes_on_the_results": {"notes": ["The density of states is averaged over much less than 0.1 eV, and a mean over that range differs from it.", "The anisotropic transition temperature is from equations that let the gap vary over the Fermi surface, and follow the density of states away from the Fermi level. At a quarter of that temperature, the middle 90% of the states at the Fermi level have gaps of 0.20 to 0.25 meV, a spread of 21% of their mean.", "With an eighth of the points on the mesh for the Fermi surface, λ comes out within 1%, and the transition within 0.1 K. The full mesh's density of states is within 3% of the converged one. The phonons' own mesh wasn't refined. At q = (0.5, 0, 0) and q = (0.5, 0.5, 0) in the reciprocal axes of the cell that is given, where a distortion would double the primitive cell, the phonons are merely interpolated, so an instability there could be missed."]}, "run_times": {"this_property": ["Our DFT code, r²SCAN single point (2 atoms, 256 k-points): 5 s on 4 vCPUs (AMD EPYC).", "Our DFT code, r²SCAN relaxation, 2 runs (2 atoms, 2 steps): 6 s (2,048 k-points) and 8 s (4,394 k-points) on 4 vCPUs (AMD EPYC).", "Our DFT code, r²SCAN DFPT electron–phonon coupling with its ground state, Boltzmann resistivity and Eliashberg equations (2 atoms, 1,458 k-points, 54-point q-mesh, 21,296-point fine k- and q-mesh): 2.6 min on 16 vCPUs (AMD EPYC).", "Together these used 42 vCPU-minutes."]}}